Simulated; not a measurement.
{"formula": "Ca4Sn3GeN8", "space_group": "R-3m", "property": "orbital make-up of the electronic states", "method": {"name": "r²SCAN, with Löwdin's projections of the states", "program": "our DFT code", "known_error": "In our tests on 61 crystals, our DFT code and VASP agreed within 0.05 eV on a centre and 1 point on a share nine times in ten, but another choice of orbitals often changes a share by 10 to 60% of itself, and typically moves a centre by 0.1 eV, or by 0.3 for an early metal's d and 0.7 for a metal's p."}, "notes": ["Our DFT code projects the states on free atoms' orbitals, made orthogonal by Löwdin's method, and our own script averages over energy, so counts and shares are approximate.", "A shell's centre is the mean energy of the middle 80% of its filled states, over all its element's atoms, and its marks are the means around their 10% and 90% points. Its count includes its share of the bonds, so a formally empty shell has one too.", "What a shell has below the lowest energy that is counted, as in the 2s bands of N, O and F, is left out, so its count can be short.", "Energies are from the valence-band top, and states are counted down to −12 eV, or −17 for Sn 5s and Ge 4s. A shell may have gaps between its marks, so its centre is a mean and needn't be a level. Weight in a distant band can pull a mark far out, and the centre too.", "The shares of the highest filled and the lowest empty state are means over any states that are degenerate with them. Those within 0.3 eV can differ, since a flatter band nearby can outweigh that state.", "The empty d shell of Ca is projected on for the shares, and not for the counts.", "The d shell of Ca is wide enough to take in part of the neighbours' states, so its weight in the filled states can be too high.", "These states are calculated without spin–orbit coupling, which would split Sn 5p.", "The remaining notes are on the crystal's structure and ground state.", "The gap in r²SCAN is typically 20 to 30% too narrow, by our tests."], "caution": "Some of these results are doubtful; see the notes after them.", "values": {"filled_shells": {"Sn 5s": {"electrons_per_atom": 1.0, "centre_eV": -7.57, "lower_mark_eV": -15.0, "upper_mark_eV": -4.9}, "Sn 5p": {"electrons_per_atom": 1.2, "centre_eV": -3.21, "lower_mark_eV": -4.6, "upper_mark_eV": -1.6}, "Ge 4s": {"electrons_per_atom": 1.1, "centre_eV": -8.4, "lower_mark_eV": -15.1, "upper_mark_eV": -5.8}, "Ge 4p": {"electrons_per_atom": 1.3, "centre_eV": -3.43, "lower_mark_eV": -4.7, "upper_mark_eV": -1.8}, "N 2p": {"electrons_per_atom": 4.5, "centre_eV": -2.0, "lower_mark_eV": -5.2, "upper_mark_eV": -0.4}}, "shares_within_0.3_eV_of_the_valence_band_top_percent": {"N 2p": 93, "Ca 3d": 3, "the rest": 3}, "shares_within_0.3_eV_of_the_conduction_band_bottom_percent": {"Ge 4s": 24, "N 2p": 17, "Ca 3d": 11, "Sn 5s": 3, "the rest": 44}, "shares_of_the_highest_filled_state_percent": {"N 2p": 97, "the rest": 3}, "shares_of_the_lowest_empty_state_percent": {"Ge 4s": 23, "N 2p": 11, "Ca 3d": 11, "Sn 5s": 4, "the rest": 52}}, "structure": {"cell": {"a": 6.531, "c": 16.426}, "sites": [["Ca", "3a", 0, 0, 0], ["Ca", "9e", 0.5, 0, 0], ["Sn", "9d", 0.5, 0, 0.5], ["Ge", "3b", 0, 0, 0.5], ["N", "6c", 0, 0, 0.2392], ["N", "18h", 0.1616, 0.8384, 0.5708]], "relaxed_in": "r²SCAN", "starting_structure": "a calculated one from the Alexandria database"}, "ground_state": {"method": "r²SCAN", "program": "our DFT code", "energy_above_hull_meV_per_atom": 102, "magnetic_order": "none"}, "notes_on_the_results": {"notes": ["The rest of the states lies in shells that aren't named, such as most elements' outer s, or in no orbital, as between the atoms. At the conduction-band bottom it is so large that the named shells are a poor description. Most metals' empty p shells aren't projected on, so their neighbours' counts and shares take in part of that weight."]}, "run_times": {"this_property": ["Our DFT code, r²SCAN single point with density of states, 2 runs (16 atoms, 5×5×5 k-mesh, 11×11×11 k-mesh for the density of states): 16 to 18 s each on 16 vCPUs (AMD EPYC).", "Of these, the runs added for the analysis of the shells (methods run: r²SCAN) used 4.8 vCPU-minutes.", "Of these, the runs added for the analysis of the band edges (methods run: r²SCAN) used 4.3 vCPU-minutes.", "A calculation may also rest on runs that weren't added for it."]}}